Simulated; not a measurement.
{"formula": "CeFe2GeO6", "space_group": "C2/m", "property": "effective masses", "method": {"name": "r²SCAN+U without spin–orbit coupling or phonons, as the bare bands' conductivity masses, averaged over each edge's carriers at 300 K", "program": "The DFT code and BoltzTraP2 26.3.1"}, "notes": ["A carrier's mass is the harmonic mean over directions.", "The distance to the next band is the least at one k-point, among the states within 0.1 eV of the edge.", "The moments are held in their order, which a real crystal may have lost at 300 K. Another order, even of nearly the same energy, can halve or double a heavy mass.", "Values are capped at 50 mₑ. A heavier mass is only rough, and the interpolation's noise can make it far too light.", "These masses can depend strongly on the U, and with the same U two codes differed by a quarter in one of our tests. Real carriers in such a crystal may hop as small polarons, which are left out.", "The remaining notes are on the crystal's structure and ground state.", "In our tests on oxides, the gap in r²SCAN with a U missed measured ones by 0.5 eV on average, and was about as often too wide as too narrow.", "r²SCAN+U can choose the wrong magnetic order, or give one to a crystal that really has none."], "caution": "Some of these results are doubtful; see the notes after them.", "structure": {"cell": {"a": 9.33, "b": 5.679, "c": 5.223, "beta": 122.71}, "sites": [["Ce", "2a", 0, 0, 0], ["Fe", "4i", 0.2586, 0, 0.7188], ["Ge", "2d", 0, 0.5, 0.5], ["O", "4i", 0.2767, 0, 0.1064], ["O", "8j", 0.0857, 0.2695, 0.361]], "relaxed_in": "r²SCAN+U (U = 1 eV on Ce and 2.5 eV on Fe)", "starting_structure": "a calculated one from the Alexandria database"}, "values": {"electron_mass_mₑ": "over 50", "electron_masses_by_direction_mₑ": {"along c": "over 50", "along b": "over 50", "normal to the bc plane": "over 50"}, "electron_density_of_states_mass_mₑ": 32, "effective_density_of_conduction_states_at_300_K_per_cm3": 4.5e+21, "distance_to_the_next_conduction_band_of_its_spin_eV": 0.01, "hole_mass_mₑ": 6.6, "hole_masses_by_direction_mₑ": {"along b": 2.5, "along c": 24, "normal to the bc plane": "over 50"}, "hole_density_of_states_mass_mₑ": 9.0, "effective_density_of_valence_states_at_300_K_per_cm3": 6.8e+20, "distance_to_the_next_valence_band_of_its_spin_eV": 0.0}, "ground_state": {"method": "r²SCAN+U", "program": "dft", "energy_above_hull_meV_per_atom": 216, "magnetic_order": "antiferromagnetic"}, "notes_on_the_results": {"notes": ["Electrons: 74 mₑ along c, 370 along b and 1300 normal to the bc plane, with a harmonic mean of 180. Their density-of-states mass, with all bands and valleys, is 31.7 mₑ. At the edge's own wavevector, the next band of its spin lies 0.05 eV higher. Among the states within 0.1 eV of the edge, that vertical distance falls to about 0.01 eV.", "Holes: 2.50 mₑ along b, 24.0 along c and 74 normal to the bc plane, with a harmonic mean of 6.59. Their density-of-states mass, with all bands and valleys, is 9.00 mₑ. At the edge's own wavevector, the next band of its spin lies 0.05 eV lower. Among the states within 0.1 eV of the edge, that vertical distance falls to zero.", "The gap of these bands, 1.13 eV, is well under HSE06's, 2.02, but HSE06 can overstate the gaps of such compounds, so either may be the nearer.", "The conduction band may be cerium's 4f, which r²SCAN misplaces.", "The magnetic cell is twice as large as the crystal's primitive cell. That folds the bands, so the next band can be the same one, brought from another wavevector."], "on_the_method": {"known_error": "We have no test on magnets or on bands as narrow as its electrons' and holes', whose masses depend strongly on the functional and the U, and whose real carriers often hop as small polarons."}}, "run_times": {"this_property": ["r²SCAN+U single point with band energies, 5 runs (20 atoms, 168 k-points, spin-polarised): from 67 s (bands at 75 k-points) to 3.2 min (bands at 294 k-points) on 16 vCPUs (Intel Xeon), summing to 11 min.", "BoltzTraP2, band interpolation and Boltzmann transport (20 atoms, 26 bands, 403 irreducible k-points): 9 s on 4 vCPUs (AMD EPYC).", "Together these used 2.9 vCPU-hours."]}}